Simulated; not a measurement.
{"formula": "TlHgBr2F", "space_group": "P2_1/m", "property": "band gap", "method": {"name": "HSE06, without phonons or spin–orbit coupling, but for the values that name the coupling", "program": "dft", "known_error": "In our tests on 150 semiconductors to which it gave 1 to 4 eV, HSE06 missed the measured gap by 0.3 eV on average, and was up to about 1 eV too narrow in ionic ones."}, "notes": ["HSE06's band edges were sought on its k-mesh, at points where the ground state's bands lie at or near their edges, and where its own levels pointed to a narrower gap. So a place that symmetry doesn't fix is usually taken from those bands, and is only rough.", "The change that spin–orbit coupling makes to the gap is from HSE06 made self-consistent with it.", "In our tests on five halides of Tl or Pb, HSE06's gap with the coupling was 0.4 to 1.0 eV narrower than the measured one.", "Coordinates of k are in the reciprocal axes of the conventional cell."], "values": {"band_gap_eV": 3.02, "gap_type": "indirect", "valence_top_at": "Γ", "conduction_bottom_at": "near k = (0.37, 0, 0.37)", "least_direct_gap_eV": 3.24, "least_direct_gap_at": "near k = (0.4, 0, 0.04)", "band_gap_with_spin_orbit_eV": 2.98, "least_direct_gap_with_spin_orbit_eV": 3.2}, "structure": {"cell": {"a": 8, "b": 4.125, "c": 8.9, "beta": 106.77}, "sites": [["Tl", "2e", 0.2309, 0.25, 0.1005], ["Hg", "2e", 0.8412, 0.25, 0.3131], ["Br", "2e", 0.3934, 0.25, 0.7821], ["Br", "2e", 0.8781, 0.25, 0.6237], ["F", "2e", 0.8971, 0.25, 0.0748]], "relaxed_in": "r²SCAN+rVV10", "starting_structure": "a calculated one from the Alexandria database"}, "ground_state": {"method": "r²SCAN+rVV10", "program": "dft", "energy_above_hull_meV_per_atom": 7, "band_gap_eV": 2.41, "band_gap_with_spin_orbit_eV": 2.37, "magnetic_order": "none"}, "run_times": {"this_property": ["HSE06 single point with band energies, 2 runs (10 atoms): 12 s (18 k-points, bands at 3 k-points) and 50 s (48 k-points, bands at 9 k-points) on 16 vCPUs (Intel Xeon).", "HSE06+SOC single point with band energies (10 atoms, 18 k-points, bands at 3 k-points): 43 s on 16 vCPUs (AMD EPYC).", "Together these used 28 vCPU-minutes."]}}